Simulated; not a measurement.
{"formula": "Cu4Te2SeS", "space_group": "I-42m", "property": "plasma frequency and Fermi velocity", "method": {"name": "r²SCAN", "program": "The DFT code and BoltzTraP2 26.3.1", "known_error": "In our tests on 28 metals, its plasma frequencies missed the measured ones by 13% in the median and were mostly too high, most of all in the magnets Fe and FeSn, at 1.7 and 2.6 times the measured."}, "notes": ["BoltzTraP2 interpolated the bands from 5169 irreducible k-points. The sums over the Fermi surface are at 300 K, without spin–orbit coupling. The plasma frequency is Drude's, unscreened. All electrons are taken to have one mean free path λ, which isn't calculated. Correlations that make electrons heavier are left out."], "structure": {"cell": {"a": 5.49, "c": 11.411}, "sites": [["Cu", "8i", 0.24, 0.24, 0.3933], ["Te", "4d", 0, 0.5, 0.25], ["Se", "2a", 0, 0, 0], ["S", "2b", 0, 0, 0.5]], "relaxed_in": "r²SCAN", "starting_structure": "a calculated one from the Alexandria database"}, "values": {"plasma_frequency_eV": 4.46, "rms_fermi_velocity_1e5_m_per_s": 5.19, "resistivity_times_mean_free_path_1e-16_ohm_m2": 14.2, "lowest_plasma_frequency_eV": 3.71, "highest_plasma_frequency_eV": 4.78, "resistivity_times_mean_free_path_along_best_axis_1e-16_ohm_m2": 12.6, "resistivity_times_mean_free_path_along_worst_axis_1e-16_ohm_m2": 19.3}, "ground_state": {"method": "r²SCAN", "program": "dft", "energy_above_hull_meV_per_atom": 9, "magnetic_order": "none"}, "notes_on_the_results": {"notes": ["The plasma frequency is 4.78 eV in the ab plane and 3.71 along c, with a root mean square of 4.46. On their own k-mesh, these sums have 0.61 states per eV and atom at the Fermi level.", "The resistivity times λ is 12.6 × 10⁻¹⁶ Ω m² in the ab plane and 19.3 along c, with a harmonic mean of 14.2."]}, "run_times": {"this_property": ["r²SCAN single point with band energies, 2 runs (8 atoms, 245 k-points): 21 s (bands at 48 k-points) and 30 s (bands at 114 k-points) on 4 vCPUs (AMD EPYC).", "r²SCAN single point with band energies, 14 runs (8 atoms, 245 k-points): from 18 s (bands at 278 k-points) to 48 s (bands at 728 k-points) on 16 vCPUs (AMD EPYC), summing to 7.3 min.", "BoltzTraP2, band interpolation and Boltzmann transport, 5 runs (8 atoms, 6 bands): from 6 s (114 irreducible k-points) to 30 s (1,881 irreducible k-points) on 4 vCPUs (AMD EPYC), summing to 64 s.", "BoltzTraP2, band interpolation and Boltzmann transport (8 atoms, 6 bands, 5,169 irreducible k-points): 1.9 min on 32 vCPUs (AMD EPYC).", "Together these used 3.1 vCPU-hours."]}}